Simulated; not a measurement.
{"property": "core-level binding energies and their shifts (XPS)", "surface": "bare Pd(111)", "species": "What this step leaves on the surface.", "step": "Dissociative adsorption, on bare Pd(111): TiCl₄ dissociates at its bond to Cl", "equation": "TiCl₄ → TiCl₃* + Cl*", "notation": "A star marks what is bound to the surface.", "molecules": ["TiCl₄, titanium tetrachloride"], "structure_from": "r²SCAN+rVV10 in our DFT code relaxed it, after a search with a learned potential. In that functional the step's energy is -2.41 eV, where a negative one is downhill. That doesn't show that the step occurs, and the product may have lower forms.", "series": ["Core levels after a step on several surfaces: TiCl₄ dissociates at its bond to Cl, changing the surface", "Core levels after a step on bare Pd(111): TiL₄ dissociates at its bond to L, changing the ligand L"], "slab": "The slab was cut from the bulk crystal, with 4 atomic layers. The lowest 2 are held at the bulk's places. Here its cell has 64 Pd, Ti and 4 Cl in all, on 1.05 nm², which makes 0.95 of the added species per nm².", "definition": "A binding energy is the energy that takes one electron out of that atom's core shell, with the other electrons relaxed and the nuclei held, as in the main line of an X-ray photoelectron spectrum (XPS). It counts from the Fermi level. For a shift from a gas, the clean face's work function is added. A shift is this line less the other, so that a positive one is a higher binding energy. Its initial-state part is the change in the depth of the shell's Kohn–Sham level without a hole, and its final-state part is the rest, which is negative where the hole is better screened. Satellites, multiplets and vibrations are left out.", "method": "Plane-wave PAW DFT in VASP 6.6.1, in r²SCAN, RPBE and PBEsol, all on that one structure, with a cutoff of 450 eV, real-space projectors, Gaussian smearing of 0.15 eV, a shifted 3×3 mesh, and the Coulomb kernel cut off across the vacuum. The PAW files are Pd, Ti_sv and Cl_GW. Each energy is the difference of two self-consistent total energies, with and without the hole (ΔSCF). The hole is spherical and has no spin, and the rest of the core is frozen. The runs have no spin. The electron goes to the Fermi level. Our own classical correction, for a charge and its mirror image with the calculated dipole, takes out the repulsion of the hole's periodic images. Charges are Bader's, from critic2, and count the hole's own. They're only a rough guide to a shift, since a hole makes its atom's basin swell, and the border between two atoms of one element moves easily. So a species' gain of Bader electrons overstates what the hole draws from the slab, most of all where its atom is bonded to the surface. A bond here is a distance within about 0.4 Å of the sum of two covalent radii.", "scale": "The calculation gives only differences, so each functional is made to match one measured line of each element, which no shift depends on: Ti 2p3/2 at 453.8 eV from the Fermi level in titanium (as given by the X-Ray Data Booklet); Cl 2p3/2 at 207.39 eV in HCl gas (as given by Beach, 1985); Pd 3d5/2 at 335.08 eV from the Fermi level in palladium (as given by NIST Technical Note 1289).", "known_errors": "Our lab check was on faces of metals, clean and with atoms or small molecules. r²SCAN missed 19 measured shifts of the substrate's own top atoms by 0.07 eV on average, or 20% of their mean size (RPBE by 0.06 eV and PBEsol by 0.06 eV), and by 0.1 at most, and had the right sign in 15 of the 15 of 0.2 eV or more. It missed 34 binding energies by 0.20 eV on average, or 0.05% (RPBE by 0.26 eV and PBEsol by 0.27 eV), and by 0.7 at most. In a change of those from one species or surface to another it missed by 0.29 eV, or 23% of the changes' mean size. That met our own marks. It had no case like this one, with such a species on this sort of substrate, so these values' errors may be larger. A transition metal's own line in a compound is less sure: r²SCAN missed 6 measured shifts of Ti, Cr, Fe and Co between gases by 0.45 eV on average, or 18% (HSE06 by 0.30 eV). The scale of Ti is set in a metallic crystal, and carries over to other materials less well. On such scales r²SCAN's binding energies of gases were off from measurements by -0.1 to +0.1 eV for Sn, -1.2 to -0.3 eV for Ti, -1.1 to -0.3 eV for Cr, +0.3 to +0.4 eV for Fe and +0.2 to +0.9 eV for Co (at most 0.3%), and no other element was tested. A distance between such a line and another element's has that error too, and shifts between like compounds should be surer. On the molecules by which we chose the PAW files, r²SCAN's shifts differed on average from those of all-electron PySCF, whose whole core relaxes, by 0.09 eV for Ti (3%; 3 molecules; 0.10 eV in the final-state part alone), 0.09 eV for Cl (3%; 7 molecules; 0.03 eV in the final-state part alone) and 0.12 eV for Pd (in a shift of only 0.0; 2 molecules; 0.01 eV in the final-state part alone). In tests on Al, Cu or Ru, a line moved by 0.02 eV on average and 0.07 at most with the holes twice as far apart, at the same coverage (6 holes, in PBEsol); by 0.01 eV on average and 0.02 at most with a finer k-mesh (6 holes, in PBEsol); by 0.04 eV on average and 0.14 at most with a cutoff of 600 eV and exact projectors (6 holes, in r²SCAN). At the top of a tall species the holes' distance moved one by 0.11 eV. No thicker slab of a metal was tested. No shift of a surface species from a free molecule was checked against measurements, and such a one also has the error of the face's vacuum level. The lines are for this coverage, and include the field of the species in the other cells. In three PBEsol tests outside metals, a quarter of the coverage moved a line by 0.14 to 0.37 eV, or 14 to 27% of the species' change to the vacuum level. A line also depends on its structure: bonds 0.02 Å shorter moved one molecule's Hf 4f by 0.22 eV.", "substrate": {"about": "Its own lines are of a hole in a supercell of 64 atoms of the bulk crystal, at the slab's calculated lattice. The scales' crystals have lattices of their own, so even a pure metal's line can differ a little from the one that sets its scale.", "binding_energy_eV": {"Pd 3d5/2": {"r²SCAN": 335.09, "RPBE": 335.09, "PBEsol": 335.09}}, "clean_face's_work_function_eV": {"r²SCAN": 5.28, "RPBE": 5.08, "PBEsol": 5.4}, "work_function_with_the_species_in_r²SCAN_eV": 5.42}, "lines": [{"line": "Ti 2p3/2", "atom": "Ti1", "which_is": "Ti in Cl3Ti, bonded to 3 Cl, and to 3 Pd of the surface", "atoms_like_it_with_itself": 1, "bond_lengths_ang": {"Cl": [2.29, 2.29, 2.29], "surface Pd": [2.51, 2.52, 2.53]}, "height_over_the_clean_face's_outermost_heavy_atom_ang": 1.9, "doubt": "So cases with and without spin compare poorly.", "binding_energy_eV": {"RPBE": 455.18, "PBEsol": 455.14}, "shifts": [{"from": "free TiCl4's Ti bonded to 4 Cl", "eV": {"RPBE": -4.34, "PBEsol": -4.02}, "initial-state_part_in_r²SCAN_eV": -0.95, "final-state_part_in_r²SCAN_eV": -3.44}], "in_r²SCAN": {"bader_charge_without_and_with_the_hole_e": [1.76, 1.41], "species'_gain_of_bader_electrons_with_the_hole": 1.18, "correction_for_the_hole's_images_already_included_eV": 0.0}}, {"line": "Cl 2p3/2", "atom": "Cl2", "which_is": "Cl, bonded to 3 Pd of the surface", "atoms_like_it_with_itself": 1, "bond_lengths_ang": {"surface Pd": [2.44, 2.44, 2.44]}, "height_over_the_clean_face's_outermost_heavy_atom_ang": 1.8, "binding_energy_eV": {"r²SCAN": 197.96, "RPBE": 198.06, "PBEsol": 198.12}, "shifts": [{"from": "free TiCl4's Cl bonded to Ti", "eV": {"r²SCAN": -2.78, "RPBE": -2.78, "PBEsol": -2.52}, "initial-state_part_in_r²SCAN_eV": 0.27, "final-state_part_in_r²SCAN_eV": -3.05}], "in_r²SCAN": {"bader_charge_without_and_with_the_hole_e": [-0.38, 0.01], "species'_gain_of_bader_electrons_with_the_hole": 0.67, "correction_for_the_hole's_images_already_included_eV": 0.0}}, {"line": "Cl 2p3/2", "atom": "Cl3", "which_is": "Cl in Cl3Ti, bonded to Ti, and to Pd of the surface", "atoms_like_it_with_itself": 3, "bond_lengths_ang": {"Ti": [2.29], "surface Pd": [2.65]}, "height_over_the_clean_face's_outermost_heavy_atom_ang": 2.6, "binding_energy_eV": {"r²SCAN": 198.13, "RPBE": 198.17, "PBEsol": 198.17}, "shifts": [{"from": "free TiCl4's Cl bonded to Ti", "eV": {"r²SCAN": -2.61, "RPBE": -2.67, "PBEsol": -2.47}, "initial-state_part_in_r²SCAN_eV": -0.07, "final-state_part_in_r²SCAN_eV": -2.54}], "in_r²SCAN": {"bader_charge_without_and_with_the_hole_e": [-0.55, -0.01], "species'_gain_of_bader_electrons_with_the_hole": 0.62, "correction_for_the_hole's_images_already_included_eV": -0.02}}, {"line": "Pd 3d5/2", "atom": "Pd4", "which_is": "surface Pd bonded to 9 Pd, and to Ti of the species", "atoms_like_it_with_itself": 3, "bond_lengths_ang": {"Pd": "2.73 to 2.77", "species Ti": [2.52]}, "height_over_the_clean_face's_outermost_heavy_atom_ang": 0.0, "binding_energy_eV": {"r²SCAN": 335.45, "RPBE": 335.39, "PBEsol": 335.36}, "shifts": [{"from": "the substrate's own line", "eV": {"r²SCAN": 0.37, "RPBE": 0.3, "PBEsol": 0.27}, "initial-state_part_in_r²SCAN_eV": -0.04, "final-state_part_in_r²SCAN_eV": 0.41}], "in_r²SCAN": {"bader_charge_without_and_with_the_hole_e": [-0.13, 0.09], "correction_for_the_hole's_images_already_included_eV": 0.0}}, {"line": "Pd 3d5/2", "atom": "Pd5", "which_is": "surface Pd bonded to 9 Pd, and to Cl of the species", "atoms_like_it_with_itself": 6, "bond_lengths_ang": {"Pd": "2.73 to 2.82", "species Cl": [2.65]}, "height_over_the_clean_face's_outermost_heavy_atom_ang": 0.1, "binding_energy_eV": {"r²SCAN": 334.88, "RPBE": 334.86, "PBEsol": 334.86}, "shifts": [{"from": "the substrate's own line", "eV": {"r²SCAN": -0.2, "RPBE": -0.23, "PBEsol": -0.23}, "initial-state_part_in_r²SCAN_eV": -0.36, "final-state_part_in_r²SCAN_eV": 0.16}], "in_r²SCAN": {"bader_charge_without_and_with_the_hole_e": [0.07, 0.25], "range_of_the_like_atoms'_initial-state_shifts_from_this_one_eV": [-0.01, 0.15], "correction_for_the_hole's_images_already_included_eV": 0.0}}], "agreement_of_the_functionals": {"shifts_whose_sign_they_agree_on": 5, "shifts_whose_sign_they_disagree_on": 0, "their_mean_span": "0.19 eV, or 9% of the shifts' mean size"}, "clean_face's_top_atoms'_binding_energies_in_r²SCAN_eV": ["Pd bonded to 9 Pd, 0.0 Å deep: 334.83", "Pd bonded to 12 Pd, 2.2 Å deep: 335.02"], "structure": {"about": "In Å, with z along the outward normal. The atoms with lines are numbered, and the rest of the species and the slab's nearest atoms follow.", "cell_ang": [[11.004, 0.0, 0.0], [-5.502, 9.529, 0.0], [0.0, 0.0, 20.0]], "atoms": ["Ti1 0.00 0.00 0.00", "Cl2 -5.50 3.16 -0.10", "Cl3 -0.01 -2.20 0.64", "Pd4 1.38 -0.81 -1.94", "Pd5 -0.01 -3.17 -1.84", "Cl -1.91 1.09 0.64", "Cl 1.90 1.09 0.66", "Pd -5.51 1.50 -1.89", "Pd -6.95 3.99 -1.89", "Pd -4.07 3.99 -1.89", "Pd -0.01 1.59 -1.94", "Pd -1.39 -0.82 -1.95", "Pd -2.73 1.56 -1.84", "Pd 2.72 1.56 -1.84", "Pd 1.36 -2.40 -4.18", "Pd 2.75 0.00 -4.18", "Pd 2.77 -3.17 -1.92", "Pd 4.12 -0.83 -1.92", "Pd -0.01 -0.01 -4.21", "Pd -2.78 -3.18 -1.93", "Pd -0.01 -4.77 -4.14", "Pd -1.38 -2.40 -4.18"]}, "run_times": ["the ground state of a slab in VASP, in PBEsol and then RPBE and then r²SCAN (69 atoms): 1,251 s on 16 vCPUs (Intel Xeon).", "a core hole of a slab in VASP, in PBEsol and then RPBE and then r²SCAN, 5 runs (69 atoms): 1,607 to 2,283 s each on 16 vCPUs (AMD EPYC, Intel Xeon)."]}